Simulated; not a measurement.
{"formula": "K3TlBr4", "space_group": "I4/mmm", "property": "electric field gradients and quadrupole couplings", "method": {"name": "r²SCAN+rVV10", "program": "dft", "known_error": "In our tests on 74 crystals, 83 quadrupole couplings of various elements lay typically 10% from the measured ones, and within 25% four times in five, though small ones can be far off."}, "notes": ["The gradients are for atoms at rest. Vzz is the tensor's principal value of largest size. A coupling is the size of eQVzz/h, for the isotope's tabulated quadrupole moment Q (Stone, IAEA, INDC(NDS)-0833, 2021). A site's number counts its element's sites in the structure's order.", "Spin–orbit coupling is left out, which can move the gradients at and beside Tl. In our tests it moved some heavy elements' by next to nothing, and Bi's in Bi₂Se₃ by over half.", "We haven't compared a gradient at Tl with measurement, so the known error doesn't cover it.", "The remaining notes are on the crystal's structure and ground state.", "Without spin–orbit coupling, the gap in r²SCAN+rVV10 of a halide of Tl or Pb is typically about 10% too narrow.", "With spin–orbit coupling a gap in r²SCAN+rVV10 is usually too narrow, so it needn't be nearer the real one than the gap without."], "structure": {"cell": {"a": 6.555, "c": 13.122}, "sites": [["K", "2a", 0, 0, 0], ["K", "4d", 0, 0.5, 0.25], ["Tl", "2b", 0, 0, 0.5], ["Br", "4c", 0, 0.5, 0], ["Br", "4e", 0, 0, 0.2472]], "relaxed_in": "r²SCAN+rVV10", "starting_structure": "a calculated one from the Alexandria database"}, "values": {"sites": {"K1": {"Vzz_1e21_V_per_m2": -0.23, "asymmetry": 0.0, "isotope": "39K", "quadrupole_coupling_size_MHz": 0.33, "highest_NQR_line_MHz": 0.165}, "K2": {"Vzz_1e21_V_per_m2": 0.049, "asymmetry": 0.0, "isotope": "39K", "quadrupole_coupling_size_MHz": 0.072, "highest_NQR_line_MHz": 0.036}, "Tl": {"Vzz_1e21_V_per_m2": 2.3, "asymmetry": 0.0}, "Br1": {"Vzz_1e21_V_per_m2": 4.83, "asymmetry": 0.05, "Vzz_axis": "at right angles to c (towards a neighbouring Tl)", "isotope": "79Br", "quadrupole_coupling_size_MHz": 36.0, "highest_NQR_line_MHz": 18.0}, "Br2": {"Vzz_1e21_V_per_m2": 2.04, "asymmetry": 0.0, "Vzz_axis": "along c (along its bonds to K and Tl)", "isotope": "79Br", "quadrupole_coupling_size_MHz": 15.2, "highest_NQR_line_MHz": 7.6}}}, "ground_state": {"method": "r²SCAN+rVV10", "program": "dft", "energy_above_hull_meV_per_atom": 7, "magnetic_order": "none"}, "notes_on_the_results": {"notes": ["By Löwdin's projections, Br1's p orbital along the axis of Vzz holds 1.79 electrons, and the two across it 1.92 each on average; Br2's p orbital along the axis of Vzz holds 1.87 electrons, and the two across it 1.92 each on average. These counts move charge from anions to cations, so they compare only between sites with like neighbours, and to about 0.03 electron. In our tests an imbalance of under 0.2 electron followed the gradient poorly."]}, "run_times": {"this_property": ["r²SCAN+rVV10 single point with electric field gradients (8 atoms, 147 k-points): 19 s on 4 vCPUs (Intel Xeon).", "r²SCAN+rVV10 single point (8 atoms, 147 k-points): 21 s on 4 vCPUs (Intel Xeon).", "Together these used 2.7 vCPU-minutes."]}}